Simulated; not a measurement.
{"formula": "CaPdAu", "space_group": "Imma", "property": "Bader charges", "method": {"name": "r²SCAN, with Bader's analysis of the density", "program": "our DFT code", "known_error": "In our tests on over 100 crystals, our DFT code's and VASP's mean charges of an element differed by 0.01 e in the median, and by about 0.3 e at most, in perchlorates, where our DFT code's match a calculation with all the electrons."}, "notes": ["A Bader charge is not an oxidation state: in a salt it's usually smaller, and in an alloy it also counts how the atoms share the space.", "Our own script averages the atoms' charges, and gives any maximum of the density on a bond between two like atoms of a non-metal or metalloid to those atoms.", "Electrons between the atoms, as in an electride, count as an atom's unless the density has a maximum there.", "The values leave out spin–orbit coupling."], "values": {"mean_charges_e": {"Ca": 1.39, "Pd": -0.61, "Au": -0.78}, "mean_basin_volumes_Å3": {"Ca": 14.0, "Pd": 21.6, "Au": 24.1}}, "structure": {"cell": {"a": 5.533, "b": 5.549, "c": 7.77}, "sites": [["Ca", "4e", 0, 0.25, 0.627], ["Pd", "4a", 0, 0, 0], ["Au", "4c", 0.25, 0.25, 0.25]], "relaxed_in": "r²SCAN", "starting_structure": "a calculated one from the Alexandria database"}, "ground_state": {"method": "r²SCAN", "program": "our DFT code", "energy_above_hull_meV_per_atom": 2, "magnetic_order": "none"}, "run_times": {"this_property": ["Our DFT code, r²SCAN single point with Bader charges (6 atoms, 9×9×9 k-mesh): 19 s on 4 vCPUs (AMD EPYC)."]}}